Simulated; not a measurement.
{"material": "amorphous In₄₃Ga₄₀Zn₁₇ oxide", "family": "amorphous oxide semiconductors", "design": {"base": "In", "second": "Ga", "second_percent": 40, "third": "Zn", "third_percent": 17, "fourth": null, "fourth_percent": 0}, "nominal_atomic_percent": {"Ga": 16.56, "In": 17.81, "O": 58.59, "Zn": 7.04}, "method": "One cell of this glass, which learned potentials quenched from the melt and DFT then relaxed. One cell's values scatter about the glass's. Springs kept the hot anions from pairing. So fast a quench leaves more disorder than a real glass has, and the composition may really crystallise or unmix. VASP then calculated the cells in r²SCAN+rVV10 at one k-point, without spin. A cell counts as relaxed if no force is over 0.15 eV/Å. A learned potential proposes how the ions follow a strain or a field, and directions in which it slides are pinned. That can leave one cell's modulus a fifth too high. The moduli are Voigt's averages, an upper bound. Neighbours are counted within 1.32 times the cation's usual distance to its three nearest anions, and their means are over the cations. The mean bond length averages each kind of bond's median. The formation energy is from the elements' crystals and molecules, whose runs had their own cutoff and k-meshes, with no correction. The electrons' responses are plain r²SCAN's. ε∞ is from our DFT code, by perturbation theory on a 3×3×3 mesh, with the cells as VASP had relaxed them. The ions' part of κ is VASP's, with Born charges from a finite field at one k-point. The spectrum is VASP's, of independent electrons on a 3×3×3 mesh, with the empty bands raised by HSE06's shift. Tauc's line is fitted where α is 30,000 to 200,000 per cm, and no gap is given where it ends well below the cells' lowest transitions. The index is at 633 nm, from our DFT code's ε∞, with that spectrum's dispersion.", "check_against_measurements": {"summary": "Against measurements on dense films and bulk glasses of oxides and oxynitrides, this method's mean error, and its root-mean-square error in a change, were: density 1% low and 5% (45 cases); Young's modulus 18% low and 21% (29 cases); index 1% high and 3% (34 cases); dielectric constant κ 3% low and 37% (76 cases); Tauc gap 13% low and 23% (31 cases, and 1 with no value). Over amorphous materials of all sorts, they were 1% high and 2% for 50 bond lengths, and 1% high and 13% for 53 coordination numbers. No formation energy or thermal conductivity was compared. Those cases had ε∞ from VASP's finite field at one k-point, so the index and κ with our DFT code's ε∞ haven't been compared with measurements.", "properties": {"density": {"bar": "met", "least_change_taken_as_resolved": "12%"}, "Young's modulus": {"bar": "missed, with an error in a change of 21% (23% among films), against a bar of 11% and 64% for predicting no change", "least_change_taken_as_resolved": "26%"}, "refractive index": {"bar": "missed, with an error in a change of 4.1% among films, against a bar of 3.5% and 19% for predicting no change", "least_change_taken_as_resolved": "7%"}, "dielectric constant κ": {"bar": "missed, with an error in a change of 37% (45% among films), against a bar of 15% and 90% for predicting no change", "least_change_taken_as_resolved": "57%"}, "mean bond length": {"bar": "missed, with an error in a change of 2.7% among films, against a bar of 2% and 22% for predicting no change", "least_change_taken_as_resolved": "4%"}, "mean coordination number": {"bar": "missed, with an error in a change of 13% (15% among films), against a bar of 10% and 69% for predicting no change", "least_change_taken_as_resolved": "17%"}}}, "atoms_in_the_cell": {"Ga": 17, "In": 17, "O": 58, "Zn": 7}, "density_g_per_cm3": 6.196, "youngs_modulus_gpa": 111.133, "mean_coordination": 5.073, "mean_bond_length_angstrom": 2.047, "formation_energy_ev_per_atom": -1.844, "static_dielectric_constant": 17.199, "refractive_index": 2.088, "bulk_modulus_gpa": 100.365, "shear_modulus_gpa": 42.242, "electronic_dielectric_constant": 4.158, "hse06_gap_between_levels_at_gamma_ev": 2.616, "failures": [], "structure_from_the_learned_potential": {"cubic_cell_side_angstrom": 10.759, "positions_angstrom": {"Ga": [[6.777, 2.666, 5.82], [1.046, 1.942, 3.03], [0.325, 6.85, 2.45], [7.277, 6.351, 7.164], [4.361, 4.833, 6.077], [3.93, 2.159, 4.27], [7.792, 6.069, 2.256], [7.637, 3.475, 0.385], [3.501, 7.098, 8.116], [0.84, 8.805, 8.887], [9.21, 0.821, 0.558], [2.513, 4.733, 3.221], [5.633, 7.331, 4.743], [4.648, 9.849, 4.23], [0.954, 0.919, 9.153], [10.316, 10.22, 4.609], [0.579, 5.645, 7.663]], "In": [[2.694, 10.712, 6.83], [0.552, 3.811, 0.313], [5.672, 1.408, 9.045], [8.596, 3.893, 8.204], [5.416, 4.475, 2.776], [9.53, 8.171, 6.546], [2.848, 3.511, 8.694], [3.785, 9.433, 10.026], [3.418, 1.828, 0.905], [8.646, 0.688, 7.734], [5.917, 9.329, 7.531], [2.018, 7.475, 5.399], [9.625, 6.41, 10.298], [5.441, 4.734, 9.611], [0.574, 2.68, 5.929], [8.659, 2.374, 3.104], [9.283, 5.006, 4.841]], "O": [[4.604, 3.861, 7.627], [6.07, 9.112, 5.421], [5.187, 3.23, 5.116], [9.006, 10.173, 3.328], [2.823, 5.934, 6.774], [8.147, 10.067, 0.66], [0.274, 8.596, 1.945], [7.594, 4.337, 3.112], [4.318, 10.727, 8.205], [0.254, 8.57, 4.944], [7.719, 8.097, 7.833], [3.974, 8.121, 4.082], [1.928, 1.905, 7.502], [0.664, 0.903, 4.641], [9.575, 5.736, 8.326], [2.25, 0.679, 2.225], [0.667, 6.001, 0.758], [7.775, 4.176, 6.231], [7.236, 2.831, 9.468], [9.997, 8.403, 9.682], [3.607, 5.506, 1.768], [0.788, 10.315, 7.768], [3.271, 8.401, 1.064], [6.421, 4.784, 0.826], [9.284, 4.256, 0.049], [1.75, 2.253, 10.243], [4.421, 2.866, 10.077], [10.247, 3.244, 4.071], [2.287, 3.028, 4.417], [0.25, 4.771, 6.099], [8.276, 7.252, 0.912], [1.514, 6.237, 3.704], [4.542, 2.557, 2.558], [10.294, 1.742, 1.754], [7.139, 10.455, 8.903], [5.591, 6.345, 6.281], [9.872, 0.922, 9.621], [4.879, 0.322, 0.152], [0.593, 7.486, 7.338], [6.172, 6.731, 3.062], [9.751, 2.379, 7.331], [1.702, 3.475, 2.016], [3.633, 5.65, 9.487], [3.199, 8.658, 6.682], [9.016, 10.175, 6.083], [4.033, 5.279, 4.284], [3.787, 0.473, 5.042], [8.341, 6.714, 5.665], [1.109, 4.565, 9.053], [7.107, 5.442, 8.723], [1.734, 10.243, 10.188], [4.952, 8.049, 8.858], [7.681, 1.846, 1.264], [7.508, 1.57, 4.547], [5.93, 10.253, 3.042], [9.463, 6.252, 3.111], [2.287, 7.807, 9.363], [6.702, 1.449, 7.156]], "Zn": [[6.402, 0.089, 1.325], [8.153, 8.994, 9.696], [7.42, 10.387, 4.432], [9.113, 8.87, 1.879], [1.725, 9.723, 1.418], [2.591, 6.504, 0.19], [4.196, 7.293, 2.304]]}}, "structure_relaxed_by_dft": {"cubic_cell_side_angstrom": 10.662, "positions_angstrom": {"Ga": [[6.697, 2.665, 5.841], [1.029, 1.974, 3.049], [0.306, 6.809, 2.391], [7.228, 6.191, 7.105], [4.285, 4.776, 6.054], [3.903, 2.121, 4.238], [7.674, 5.989, 2.103], [7.566, 3.422, 0.377], [3.466, 7.045, 8.034], [0.823, 8.758, 8.795], [9.139, 0.803, 0.511], [2.519, 4.721, 3.185], [5.641, 7.231, 4.743], [4.645, 9.737, 4.172], [0.962, 0.951, 9.029], [10.264, 10.142, 4.606], [0.635, 5.611, 7.506]], "In": [[2.649, 10.622, 6.726], [0.512, 3.732, 0.341], [5.582, 1.397, 8.976], [8.617, 3.848, 8.204], [5.415, 4.4, 2.861], [9.407, 8.028, 6.491], [2.825, 3.521, 8.663], [3.736, 9.349, 9.957], [3.379, 1.848, 0.929], [8.54, 0.636, 7.688], [5.845, 9.217, 7.483], [2.025, 7.426, 5.301], [9.554, 6.367, 10.112], [5.402, 4.751, 9.579], [0.582, 2.681, 5.894], [8.592, 2.193, 3.099], [9.12, 4.947, 4.71]], "O": [[4.596, 3.794, 7.588], [6.035, 9.019, 5.393], [5.145, 3.251, 5.057], [8.991, 10.313, 3.269], [2.711, 5.828, 6.739], [8.067, 9.975, 0.66], [0.243, 8.555, 1.896], [7.582, 4.243, 3.148], [4.227, 10.615, 8.148], [0.215, 8.441, 4.826], [7.628, 7.976, 7.765], [3.939, 8.026, 4.06], [1.926, 1.921, 7.452], [0.787, 0.861, 4.704], [9.478, 5.763, 8.106], [2.243, 0.691, 2.275], [0.643, 5.931, 0.718], [7.671, 4.201, 6.264], [7.184, 2.76, 9.37], [9.873, 8.364, 9.548], [3.638, 5.435, 1.735], [0.761, 10.242, 7.644], [3.231, 8.326, 1.088], [6.436, 4.789, 0.898], [9.188, 4.214, 10.582], [1.766, 2.249, 10.16], [4.427, 2.893, 10.056], [10.199, 3.127, 3.983], [2.301, 3.056, 4.418], [0.193, 4.756, 5.945], [8.153, 7.237, 0.783], [1.485, 6.193, 3.645], [4.57, 2.495, 2.545], [10.25, 1.812, 1.624], [7.037, 10.327, 8.875], [5.478, 6.295, 6.324], [9.783, 0.98, 9.483], [4.798, 0.33, 0.173], [0.619, 7.466, 7.226], [6.131, 6.656, 3.03], [9.614, 2.333, 7.183], [1.752, 3.448, 1.984], [3.561, 5.575, 9.401], [3.202, 8.552, 6.638], [8.915, 10.046, 6.019], [4.002, 5.309, 4.275], [3.805, 0.454, 5.014], [8.14, 6.687, 5.496], [1.005, 4.487, 8.927], [7.105, 5.414, 8.767], [1.694, 10.172, 10.092], [4.926, 7.941, 8.849], [7.599, 1.808, 1.258], [7.375, 1.557, 4.553], [5.961, 10.063, 2.996], [9.333, 6.2, 2.979], [2.249, 7.732, 9.292], [6.588, 1.368, 7.096]], "Zn": [[6.334, 0.113, 1.307], [7.96, 8.786, 9.678], [7.389, 10.277, 4.467], [9.004, 8.83, 1.895], [1.708, 9.677, 1.436], [2.56, 6.452, 0.219], [4.238, 7.227, 2.271]]}}, "run_times": ["r²SCAN response to a field in our DFT code, 4 runs (99 atoms): 26 to 33 s each on one H100."]}